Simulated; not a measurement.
{"formula": "Sn5GeSe6", "space_group": "C2/m", "property": "band gap", "method": {"name": "HSE06, without phonons or spin–orbit coupling, but for the values that name the coupling", "program": "dft", "known_error": "In our tests HSE06 closed several narrow gaps, of up to 0.3 eV, and an optical one of 0.75 eV. A zero can also be false where the real crystal has a lower symmetry."}, "notes": ["The calculation keeps the crystal's symmetry, so it could miss a gap that needs orbitals or charges to order, or atoms to pair.", "The change that spin–orbit coupling makes to the gap is from HSE06 made self-consistent with it.", "A gap that the coupling opens usually lies between inverted bands.", "The remaining notes are on the crystal's structure and ground state.", "The ground state's two gaps alone don't show whether spin–orbit coupling has inverted the bands."], "caution": "The crystal's structure or ground state is in some doubt; see the notes after the results.", "values": {"band_gap_eV": 0.0, "band_gap_with_spin_orbit_eV": 0.14}, "structure": {"cell": {"a": 7.27, "b": 12.55, "c": 7.255, "beta": 109.38}, "sites": [["Sn", "2a", 0, 0, 0], ["Sn", "4g", 0, 0.3339, 0], ["Sn", "4h", 0, 0.1683, 0.5], ["Ge", "2d", 0, 0.5, 0.5], ["Se", "4i", 0.2599, 0, 0.7486], ["Se", "8j", 0.2416, 0.3389, 0.7418]], "relaxed_in": "r²SCAN+rVV10", "starting_structure": "a calculated one from the Alexandria database"}, "ground_state": {"method": "r²SCAN+rVV10", "program": "dft", "energy_above_hull_meV_per_atom": 56, "band_gap_eV": 0.0, "band_gap_with_spin_orbit_eV": 0.15, "magnetic_order": "none"}, "notes_on_the_results": {"notes": ["The bands touch, cross or nearly do, so any gap is under 0.05 eV.", "The band edges aren't followed once the gap has closed, so how far the bands overlap or have crossed is unknown.", "The remaining notes are on the crystal's structure and ground state.", "The ground state's bands, in r²SCAN+rVV10, touch or overlap only slightly, and that functional can close a real gap."]}, "run_times": {"this_property": ["HSE06 single point with band energies (12 atoms, 60 k-points, bands at 8 k-points): 65 s on 16 vCPUs (AMD EPYC).", "HSE06+SOC single point with band energies, 6 runs (12 atoms, 60 k-points): from 11 min (bands at 4 k-points) to 14 min (bands at 15 k-points) on 16 vCPUs (AMD EPYC), summing to 71 min.", "Together these used 19 vCPU-hours."]}}